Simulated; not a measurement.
{"formula": "Y3ScCu4", "space_group": "P4/mmm", "property": "Bader charges", "method": {"name": "r²SCAN, with Bader's analysis of the density", "program": "our DFT code", "known_error": "In our tests on over 100 crystals, our DFT code's and VASP's mean charges of an element differed by 0.01 e in the median, and by about 0.3 e at most, in perchlorates, where our DFT code's match a calculation with all the electrons."}, "notes": ["A Bader charge is not an oxidation state: in a salt it's usually smaller, and in an alloy it also counts how the atoms share the space.", "Our own script averages the atoms' charges, and gives any maximum of the density on a bond between two like atoms of a non-metal or metalloid to those atoms.", "Electrons between the atoms, as in an electride, count as an atom's unless the density has a maximum there."], "structure": {"cell": {"a": 3.405, "c": 13.653}, "sites": [["Y", "1a", 0, 0, 0], ["Y", "2g", 0, 0, 0.2574], ["Sc", "1b", 0, 0, 0.5], ["Cu", "2h", 0.5, 0.5, 0.1273], ["Cu", "2h", 0.5, 0.5, 0.3949]], "relaxed_in": "r²SCAN", "starting_structure": "a calculated one from the Alexandria database"}, "values": {"mean_charges_e": {"Y": 1.49, "Sc": 1.49, "Cu": -1.49}, "mean_basin_volumes_Å3": {"Y": 16.7, "Sc": 11.9, "Cu": 24.1}}, "ground_state": {"method": "r²SCAN", "program": "our DFT code", "energy_above_hull_meV_per_atom": 23, "magnetic_order": "none"}, "run_times": {"this_property": ["Our DFT code, r²SCAN single point with Bader charges (8 atoms, 600 k-points): 23 s on 4 vCPUs (AMD EPYC)."]}}